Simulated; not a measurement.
{"formula": "C14H8Mn2MoN12", "space_group": "P-1", "property": "band gap", "method": {"name": "HSE06, without phonons or spin–orbit coupling", "program": "dft", "known_error": "In our tests on 44 magnetic insulators of 3d metals, HSE06 missed the measured gap, mostly an edge of absorption, by 0.7 eV on average, and was usually too wide."}, "notes": ["Excitations within a partly filled d shell can absorb light far below this gap.", "Coordinates of k are in the reciprocal axes of the conventional cell.", "The remaining notes are on the crystal's structure and ground state.", "r²SCAN+rVV10 can choose the wrong magnetic order, or give one to a crystal that really has none."], "caution": "The crystal's structure or ground state is in some doubt; see the notes after the results.", "values": {"band_gap_eV": 3.36, "gap_type": "indirect", "valence_top_at": "zone-boundary point k = (0.5, 0, 0)", "conduction_bottom_at": "zone-boundary point k = (−0.5, 0.5, 0.5)", "least_direct_gap_eV": 3.42, "least_direct_gap_at": "Γ"}, "structure": {"cell": {"a": 9.714, "b": 9.786, "c": 10.755, "alpha": 95.07, "beta": 104.51, "gamma": 102.31}, "sites": [["Mn", "2i", 0.1151, 0.2334, 0.4726], ["Mn", "2i", 0.3467, 0.7161, 0.1972], ["Mo", "2i", 0.426, 0.7348, 0.7127], ["C", "2i", 0.0124, 0.6205, 0.1955], ["C", "2i", 0.0314, 0.6821, 0.0109], ["C", "2i", 0.0591, 0.97, 0.2492], ["C", "2i", 0.0707, 0.9338, 0.3707], ["C", "2i", 0.127, 0.3986, 0.8819], ["C", "2i", 0.1604, 0.1203, 0.7321], ["C", "2i", 0.2095, 0.772, 0.6761], ["C", "2i", 0.2742, 0.5368, 0.633], ["C", "2i", 0.3569, 0.7321, 0.5064], ["C", "2i", 0.3766, 0.1667, 0.137], ["C", "2i", 0.3995, 0.2502, 0.3738], ["C", "2i", 0.3728, 0.7272, 0.8951], ["C", "2i", 0.4691, 0.9608, 0.7235], ["C", "2i", 0.4789, 0.4373, 0.2321], ["N", "2i", 0.068, 0.1228, 0.6188], ["N", "2i", 0.0873, 0.0645, 0.8131], ["N", "2i", 0.1123, 0.3591, 0.9979], ["N", "2i", 0.0886, 0.7808, 0.6478], ["N", "2i", 0.1107, 0.6707, 0.1275], ["N", "2i", 0.1877, 0.4324, 0.5824], ["N", "2i", 0.2663, 0.1096, 0.0619], ["N", "2i", 0.298, 0.2389, 0.4144], ["N", "2i", 0.3228, 0.7247, 0.394], ["N", "2i", 0.3531, 0.7264, -0.0027], ["N", "2i", 0.4258, 0.5308, 0.2061], ["N", "2i", 0.4964, 0.9162, 0.2616], ["H", "2i", 0.0486, 0.6027, 0.2946], ["H", "2i", 0.0743, 0.7174, 0.9329], ["H", "2i", 0.1406, 0.0146, 0.2026], ["H", "2i", 0.1383, 0.0601, 0.9086], ["H", "2i", 0.1679, 0.939, 0.4478], ["H", "2i", 0.196, 0.3595, 0.0758], ["H", "2i", 0.2326, 0.4368, 0.8661], ["H", "2i", 0.2783, 0.1551, 0.7569]], "relaxed_in": "r²SCAN+rVV10", "starting_structure": "a measured one from the Crystallography Open Database"}, "ground_state": {"method": "r²SCAN+rVV10", "program": "dft", "energy_above_hull_meV_per_atom": 297, "band_gap_eV": 2.09, "magnetic_order": "antiferromagnetic"}, "notes_on_the_results": {"notes": ["The remaining notes are on the crystal's structure and ground state.", "The crystal's relaxation moved far from the starting structure."]}, "run_times": {"this_property": ["HSE06 single point with band energies (74 atoms, 6 k-points, bands at 6 k-points, spin-polarised): 2.2 min on 32 vCPUs (AMD EPYC)."]}}